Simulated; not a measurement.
{"formula": "Na3PdH5", "space_group": "P4/mbm", "property": "band gap", "method": {"name": "HSE06, without phonons or spin–orbit coupling, but for the values that name the coupling", "program": "dft", "known_error": "In our tests on nine compounds of Pd, Pt or Ir without moments, none an oxide, fluoride or chloride, HSE06 missed the measured gap by 0.3 eV on average, either way."}, "structure": {"cell": {"a": 6.424, "c": 5.296}, "sites": [["Na", "2a", 0, 0, 0], ["Na", "4h", 0.179, 0.679, 0.5], ["Pd", "2d", 0, 0.5, 0], ["H", "2b", 0, 0, 0.5], ["H", "8k", 0.3719, 0.8719, 0.2163]], "relaxed_in": "r²SCAN", "starting_structure": "a guess, made by putting other elements into another crystal's structure, and relaxing or resizing it with learned potentials"}, "values": {"band_gap_eV": 3.42, "gap_type": "direct", "valence_top_at": "Z", "conduction_bottom_at": "Z", "least_direct_gap_eV": 3.42, "band_gap_with_spin_orbit_eV": 3.4}, "ground_state": {"method": "r²SCAN", "program": "dft", "energy_above_hull_meV_per_atom": 18, "band_gap_eV": 2.78, "magnetic_order": "none"}, "notes_on_the_results": {"notes": ["The gap with spin–orbit coupling is HSE06's, less the 0.02 eV that the coupling takes from the gap in r²SCAN on this structure."]}, "run_times": {"this_property": ["HSE06 single point with band energies (18 atoms, 54 k-points, bands at 4 k-points): 13 s on 16 vCPUs (Intel Xeon).", "r²SCAN+SOC single point with band energies (18 atoms, 48 k-points, with a search for the band edges over many further k-points): 7 s on 16 vCPUs (Intel Xeon).", "Together these used 5.3 vCPU-minutes.", "Of these, the runs added for a study of the band edges with spin–orbit coupling (methods run: r²SCAN+SOC) used 1.9 vCPU-minutes.", "A calculation may also rest on runs that weren't added for it."]}}